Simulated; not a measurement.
{"formula": "K2Pt(SH)6", "space_group": "P-3", "property": "electric field gradients and quadrupole couplings", "method": {"name": "r²SCAN+rVV10", "program": "dft", "known_error": "In our tests on 74 crystals, 83 quadrupole couplings of various elements lay typically 10% from the measured ones, and within 25% four times in five, though small ones can be far off."}, "notes": ["The gradients are for atoms at rest. Vzz is the tensor's principal value of largest size. A coupling is the size of eQVzz/h, for the isotope's tabulated quadrupole moment Q (Stone, IAEA, INDC(NDS)-0833, 2021).", "Spin–orbit coupling is left out, which can move the gradients at and beside Pt. In our tests it moved some heavy elements' by next to nothing, and Bi's in Bi₂Se₃ by over half.", "Our tests had no ²H.", "The remaining notes are on the crystal's structure and ground state.", "The gap in r²SCAN+rVV10 is typically 20 to 30% too narrow, by our tests."], "caution": "The crystal's structure or ground state is in some doubt; see the notes after the results.", "values": {"sites": {"K": {"Vzz_1e21_V_per_m2": 0.59, "asymmetry": 0.0, "Vzz_axis": "along c", "isotope": "39K", "quadrupole_coupling_size_MHz": 0.855, "highest_NQR_line_MHz": 0.427}, "Pt": {"Vzz_1e21_V_per_m2": null}, "H": {"Vzz_1e21_V_per_m2": 2.04, "asymmetry": 0.1, "isotope": "2H", "quadrupole_coupling_size_MHz": 0.141, "highest_NQR_line_MHz": 0.109}, "S": {"Vzz_1e21_V_per_m2": -18.9, "asymmetry": 0.63, "isotope": "33S", "quadrupole_coupling_size_MHz": 31.7, "highest_NQR_line_MHz": 16.9}}}, "structure": {"cell": {"a": 7.312, "c": 5.954}, "sites": [["K", "2d", "1/3", "2/3", 0.1799], ["Pt", "1a", 0, 0, 0], ["H", "6g", 0.0815, 0.2846, 0.6132], ["S", "6g", 0.0986, 0.7874, 0.7858]], "relaxed_in": "r²SCAN+rVV10", "starting_structure": "a calculated one, made by putting other elements into a structure from the Materials Project or the Crystallography Open Database and relaxing it with the learned potential PET-OMat"}, "ground_state": {"method": "r²SCAN+rVV10", "program": "dft", "energy_above_hull_meV_per_atom": 9, "magnetic_order": "none"}, "notes_on_the_results": {"notes": ["In 10²¹ V/m², Vzz comes out as −0.62 (asymmetry 0.00) at Pt. That isn't given as a value, since it's what is left of large parts that cancel, on which our codes have disagreed.", "The remaining notes are on the crystal's structure and ground state.", "The crystal's relaxation moved far from the starting structure."]}, "run_times": {"this_property": ["r²SCAN+rVV10 single point with electric field gradients (15 atoms, 175 k-points): 7 s on 16 vCPUs (Intel Xeon)."]}}